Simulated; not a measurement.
{"formula": "Cu2CdGeTe2Se2", "space_group": "C2", "property": "band gap under pressure", "method": {"name": "r²SCAN+rVV10, from cells of slightly less and more volume with the shape and atoms relaxed, at 0 K", "program": "dft", "known_error": "In our tests of r²SCAN on nine mostly stiff crystals without moments, the gap's dE/d ln V was on average 1.0 eV from the measured one and its dE/dP 7 meV per GPa, though a soft crystal's error per GPa can be many times that."}, "notes": ["The remaining notes are on the crystal's structure and ground state.", "The ground state's two gaps alone don't show whether spin–orbit coupling has inverted the bands.", "r²SCAN+rVV10 puts Cu's and Ag's filled d levels too high, so such a compound's gap is typically 0.6 to 1.1 eV too narrow, and can close."], "caution": "Some of these results are doubtful; see the notes after them.", "values": {"gap_slope_with_pressure_meV_per_GPa": 48.4, "gap_slope_with_log_volume_eV": -2.92, "least_direct_gap_slope_with_log_volume_eV": -2.92, "hydrostatic_bulk_modulus_GPa": 60.2}, "structure": {"cell": {"a": 12.835, "b": 5.953, "c": 5.943, "beta": 116.65}, "sites": [["Cu", "4c", 0.2498, 0, 0.2764], ["Cd", "2a", 0, 0.4912, 0], ["Ge", "2b", 0, 0.0285, 0.5], ["Te", "4c", 0.1401, 0.7749, 0.8708], ["Se", "4c", 0.1336, 0.2421, 0.3976]], "relaxed_in": "r²SCAN+rVV10", "starting_structure": "a calculated one from the Open Quantum Materials Database"}, "ground_state": {"method": "r²SCAN+rVV10", "program": "dft", "energy_above_hull_meV_per_atom": 21, "band_gap_eV": 0.18, "band_gap_with_spin_orbit_eV": 0.11, "magnetic_order": "none"}, "notes_on_the_results": {"notes": ["With 1% less and more volume (steps of 0.01 in ln V), and the shape and atoms relaxed, the pressure changes by +0.62 and −0.59 GPa, which is a bulk modulus of 60.2 GPa. Each 1% of volume changes a by 0.37%, b by 0.30% and c by 0.32%, and the angles too.", "The r²SCAN+rVV10 gap changes by +30 meV when squeezed and by −28 meV when stretched, so dE/d ln V is −2.92 eV and dE/dP is 48.4 meV per GPa.", "The gap stays direct, so the least direct gap has nearly the same slope.", "Spin–orbit coupling may invert the bands, and these values, which leave it out, could then be far off."]}, "run_times": {"this_property": ["r²SCAN+rVV10 relaxation in a fixed cell, 7 runs (8 atoms, 200 k-points): from 12 s (1 step) to 31 s (4 steps) on 16 vCPUs (AMD EPYC), summing to 2.5 min.", "r²SCAN+rVV10 single point with band energies, 3 runs (8 atoms, 135 k-points): from 15 s (bands at 172 k-points) to 20 s (bands at 179 k-points) on 16 vCPUs (AMD EPYC), summing to 53 s.", "Together these used 54 vCPU-minutes."]}}